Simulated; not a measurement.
{"formula": "KPdF5", "space_group": "C2/c", "property": "effective masses", "method": {"name": "r²SCAN without spin–orbit coupling or phonons, as the bare bands' conductivity masses, averaged over each edge's carriers at 300 K", "program": "The DFT code and BoltzTraP2 26.3.1"}, "notes": ["A carrier's mass is the harmonic mean over directions.", "The distance to the next band is the least at one k-point, among the states within 0.1 eV of the edge.", "A density-of-states mass gives the effective density of states at 300 K, and can lie under the conductivity mass where a band isn't parabolic.", "Coordinates of k are in the reciprocal axes of the conventional cell."], "caution": "Some of these results are doubtful; see the notes after them.", "values": {"electron_mass_mₑ": 2.6, "electron_masses_by_direction_mₑ": {"at 10° from the normal to the bc plane": 0.9, "at 10° from c": 29, "along b": 34}, "electron_density_of_states_mass_mₑ": 5.6, "effective_density_of_conduction_states_at_300_K_per_cm3": 3.3e+20, "conduction_bottom_at": "Γ", "distance_to_the_next_conduction_band_eV": 1.46, "hole_mass_mₑ": 23, "hole_masses_by_direction_mₑ": {"at 7° from the normal to the bc plane": 17, "at 7° from c": 26, "along b": 30}, "hole_density_of_states_mass_mₑ": 15, "effective_density_of_valence_states_at_300_K_per_cm3": 1.5e+21, "valence_top_at": "zone-boundary point k = (0, 1, 0)", "distance_to_the_next_valence_band_eV": 0.0}, "structure": {"cell": {"a": 8.913, "b": 10.49, "c": 6.747, "beta": 128.31}, "sites": [["K", "4e", 0, 0.1253, 0.25], ["Pd", "4c", 0.25, 0.25, 0], ["F", "4e", 0, 0.6729, 0.25], ["F", "8f", 0.149, 0.0917, 0.0075], ["F", "8f", 0.2392, 0.3044, 0.2608]], "relaxed_in": "r²SCAN", "starting_structure": "a calculated one from the Alexandria database"}, "ground_state": {"method": "r²SCAN", "program": "dft", "energy_above_hull_meV_per_atom": 34, "magnetic_order": "none"}, "notes_on_the_results": {"notes": ["The gap of these bands, 1.07 eV, is well under HSE06's with spin–orbit coupling, 2.73, so their edges may be other states than the real ones, or have other shapes.", "The remaining notes are on the crystal's structure and ground state.", "The crystal lies 34 meV per atom above another structure of this formula, one built by analogy in space group P2_12_12_1.", "In our tests on compounds of Rh, Ir, Pd, Pt or Au with oxygen or a halogen, so narrow a gap in r²SCAN was typically 45 to 65% narrower than HSE06's, which may itself be too wide."], "on_the_method": {"known_error": "We have no test on bands as narrow as its holes', whose masses depend strongly on the functional, and whose real carriers often hop as small polarons."}}, "run_times": {"this_property": ["r²SCAN single point with band energies, 5 runs (14 atoms, 45 k-points): from 10 s (bands at 68 k-points) to 27 s (bands at 320 k-points) on 16 vCPUs (Intel Xeon), summing to 83 s.", "BoltzTraP2, band interpolation and Boltzmann transport (14 atoms, 7 bands, 579 irreducible k-points): 5 s on 4 vCPUs (AMD EPYC).", "Together these used 22 vCPU-minutes."]}}